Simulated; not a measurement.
{"formula": "DyPdAs", "space_group": "Pnma", "property": "Bader charges", "method": {"name": "r²SCAN, with Bader's analysis of the density", "program": "our DFT code", "known_error": "In our tests on ten compounds of lanthanides with 4f in the core, our DFT code's charge on the lanthanide was 0.03 to 0.08 e higher than VASP's, and no other element's differed by more."}, "notes": ["A Bader charge is not an oxidation state: in a salt it's usually smaller, and in an alloy it also counts how the atoms share the space.", "Our own script averages the atoms' charges, and gives any maximum of the density on a bond between two like atoms of a non-metal or metalloid to those atoms.", "Electrons between the atoms, as in an electride, count as an atom's unless the density has a maximum there.", "The remaining notes are on the crystal's structure and ground state.", "Dy is calculated as trivalent, with its 4f electrons held in the core, so their moment and levels are left out. Its PAW file is pslibrary's, regenerated with an added f projector that was set by agreement with VASP."], "caution": "The crystal's structure or ground state is in some doubt; see the notes after the results.", "structure": {"cell": {"a": 7.052, "b": 4.112, "c": 7.898}, "sites": [["Dy", "4c", 0.0311, 0.25, 0.1932], ["Pd", "4c", 0.1432, 0.25, 0.5632], ["As", "4c", 0.2472, 0.25, 0.8805]], "relaxed_in": "r²SCAN", "starting_structure": "a calculated one from the Materials Project"}, "values": {"mean_charges_e": {"Dy": 1.63, "Pd": -0.54, "As": -1.09}, "mean_basin_volumes_Å3": {"Dy": 16.0, "Pd": 19.4, "As": 21.9}}, "ground_state": {"method": "r²SCAN", "program": "our DFT code", "energy_above_hull_meV_per_atom": 0, "magnetic_order_without_4f_moments": "none"}, "notes_on_the_results": {"notes": ["The remaining notes are on the crystal's structure and ground state.", "The ground state's bands, in r²SCAN, touch or overlap only slightly, and that functional can close a real gap."]}, "run_times": {"this_property": ["Our DFT code, r²SCAN single point with Bader charges (12 atoms, 400 k-points): 18 s on 16 vCPUs (AMD EPYC)."]}}